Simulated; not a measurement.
{"material": "R-3m Sb(0001) on P6₃/mcm Y₅Ge₃(0001)", "family": "joints between two conductors", "design": {"substrate": "Y5Ge3", "film": "Sb", "fit": 1}, "method": "One abrupt interface between two stoichiometric slabs in vacuum, at 0 K, with the film strained to the substrate. Indices are on the axes of each space group's standard setting. Each crystal was relaxed beforehand in r²SCAN+rVV10 in VASP. The learned potential PET-MAD ranked its faces and endings, and with D3 chose the arrangement, and but for magnetic metals and some other magnets set the film's thinning and inner displacements and each slab's far face, which DFT holds as they are. r²SCAN+rVV10 in our DFT code (PAW, 480 eV, dipole correction) relaxed up to 6 Å on each side of the interface, and the same atoms of each slab alone, for up to three pairs of endings. The values are those of the pair with the highest work of separation less the cost of its two cuts, which is the potential's less what the bare slabs gain in DFT.", "check_against_measurements": {"summary": "The works were compared with published values for 30 pairs. The 6 pairs of solid elements, whose values rest on estimated surface energies, were 0.27 J/m² off (root mean square), but the 24 of a metal on a carbide, nitride or boride, mostly measured as liquid drops and then raised by 28% (the median by which the solid metals' calculated surface energies exceed their liquids' measured surface tensions), were 1.3 J/m² too high on average, and their differences hardly beat predicting none (1.15 against 1.26 J/m²). The work functions of 41 faces, nearly all of elements, were 0.31 eV off, and 0.11 eV too low on average. Works between other compounds, and the distance, are unchecked. About a fifth of the library was added after this comparison: most of its magnets, ordered alloys and semimetals, every crystal of over 24 atoms, and those with Pr, Nd or a noble gas.", "properties": {"work of separation": {"bar": "missed, with an error in a change of 1.18 J/m², against a bar of 0.45 and 1.44 for predicting no change", "least_change_taken_as_resolved": "1.45 J/m²"}, "contact potential": {"bar": "missed, with an error in a change of 0.41 eV, against a bar of 0.30 and 0.82 for predicting no change", "least_change_taken_as_resolved": "0.45 eV"}}}, "warnings": ["Nothing tests how far the two crystals would react in time, or whether this interface could be grown. Other faces, endings or oxygen contents can give very different values."], "caution": "Some of these results are doubtful; see the notes after them.", "substrate": {"formula": "Y5Ge3", "space_group": "P6_3/mcm", "lattice_lengths_A": [8.473, 8.473, 6.415], "face": "(0001)", "cells_in_the_ending": 1, "outer_planes_before_relaxing": "Y₂, Y₃Ge₃ at 1.6 Å", "on_the_relaxed_bare_face": "each element's outermost atom lies at a depth of 0.0 Å for Y and 1.4 Å for Ge", "bare_work_function_eV": 2.44}, "film": {"formula": "Sb", "space_group": "R-3m", "lattice_lengths_A": [4.33, 4.33, 11.337], "face": "(0001)", "cells_in_the_ending": 1, "outer_planes_before_relaxing": "Sb, Sb at 1.5 Å", "note": "The lattice lengths are the unstrained crystal's, and the bare levels the strained film's.", "bare_work_function_eV": 4.08}, "fit": "4 cells of Sb(0001) on 1 of Y₅Ge₃(0001), with [11-20] along [11-20], in 62.2 Å² and 64 atoms; the film is strained by −2.1% and −2.1% in the plane and +2.8% along its normal", "values": {"work_of_separation_J_per_m2": 1.84, "shortest_distance_across_A": 2.79, "contact_potential_eV": 1.63}, "standard_errors": {}, "definitions": {"work_of_separation_J_per_m2": "The energy to part the interface into two relaxed slabs, with the film still strained.", "shortest_distance_across_A": "The shortest distance between an atom of the substrate and one of the film.", "contact_potential_eV": "The film's work function less the substrate's, on the bare faces that join."}, "search": ["the learned potential PET-MAD, with D3's dispersion, relaxed 32 placings of 3 pairs of endings, and has a work of separation of 1.77 J/m² for this one", "Y₅Ge₃ ends, before relaxing and in one cell of its face, in Y₂, Y₃Ge₃ at 1.6 Å", "Sb ends, before relaxing and in one cell of its face, in Sb, Sb at 1.5 Å"], "other_endings": ["in the same DFT with Y₅Ge₃ ending in Y, Y₃Ge₃ at 1.6 Å (the cut goes through a plane of Y₂, and leaves it partly filled, with Y), which ranks 0.55 J/m² behind: contact potential +1.66 eV and work of separation 1.34 J/m², with a bare work function of 2.42 eV for Y₅Ge₃ and Sb–Ge nearest across (its joined cell's furthest atom, of Sb, moved 1.03 Å)", "in the same DFT with Y₅Ge₃ ending in Y₃Ge₃, Y₂ at 1.6 Å, which ranks 1.04 J/m² behind: contact potential +0.38 eV and work of separation 0.81 J/m², with a bare work function of 3.69 eV for Y₅Ge₃ and Sb–Ge nearest across (its joined cell's furthest atom, of Ge, moved 0.34 Å)"], "bonding": "shortest distance across 2.79 Å (Sb–Ge, the film's atom first); contacts within 1.17 times their covalent radii and 0.7 Å of both atoms' shortest: Sb–Ge 1.6 per nm² at 2.79 Å, Sb–Y 27.3 per nm² at 2.88–3.52 Å", "structure": {"cell_A": [[8.473, 0.0, 0.0], [-4.237, 7.338, 0.0], [0.0, 0.0, 40.32]], "symbols": "Y Y Y Ge Ge Ge Y Y Y Y Y Ge Ge Ge Y Y Y Y Y Ge Ge Ge Y Y Y Y Y Ge Ge Ge Y Y Sb Sb Sb Sb Sb Sb Sb Sb Sb Sb Sb Sb Sb Sb Sb Sb Sb Sb Sb Sb Sb Sb Sb Sb Sb Sb Sb Sb Sb Sb Sb Sb", "substrate_atoms": 32, "positions_from_the_learned_potential_A": [[5.39, 5.35, 6.96], [1.94, 7.34, 6.96], [1.15, 1.99, 6.96], [6.88, 2.75, 7.09], [-1.06, 7.34, 7.08], [2.64, 4.58, 7.09], [-0.0, 4.89, 8.34], [4.23, 2.45, 8.34], [-1.04, 1.81, 10.05], [2.08, 0.0, 10.05], [3.19, 5.53, 10.05], [-2.57, 4.46, 10.03], [5.15, 0.0, 10.03], [1.67, 2.88, 10.03], [4.24, 2.45, 11.64], [-0.0, 4.89, 11.64], [-3.2, 5.56, 13.43], [2.16, 7.3, 13.14], [1.07, 1.77, 13.13], [-1.66, 2.88, 13.24], [-0.89, 7.31, 13.19], [2.59, 4.43, 13.19], [0.14, 4.94, 14.95], [4.11, 2.37, 14.93], [7.52, 1.63, 15.91], [-2.04, 7.33, 16.93], [3.17, 5.44, 16.98], [-2.48, 4.3, 16.29], [0.89, 7.33, 16.35], [1.69, 2.87, 16.37], [4.88, 2.18, 18.41], [-0.1, 4.0, 18.45], [0.19, 3.52, 33.36], [0.19, 1.08, 31.82], [2.31, 2.29, 29.42], [-1.92, 7.18, 27.88], [0.19, 1.07, 25.56], [2.34, 2.29, 23.98], [-0.06, 3.79, 21.54], [7.77, 0.88, 18.73], [4.43, 3.52, 33.36], [4.43, 1.08, 31.82], [6.55, 2.29, 29.42], [2.31, 7.18, 27.88], [4.43, 1.07, 25.56], [6.55, 2.29, 24.02], [4.36, 2.77, 21.45], [3.22, 0.29, 20.26], [-1.93, 7.19, 33.36], [-1.92, 4.74, 31.82], [0.19, 5.96, 29.42], [0.19, 3.52, 27.88], [-1.92, 4.74, 25.56], [0.22, 5.97, 23.98], [0.56, 1.03, 21.33], [-2.88, 5.11, 18.89], [2.31, 7.19, 33.36], [2.31, 4.74, 31.82], [4.43, 5.96, 29.42], [4.43, 3.52, 27.88], [2.31, 4.74, 25.56], [4.44, 5.96, 24.0], [6.12, 0.02, 21.04], [2.41, 4.6, 20.22]], "relaxed_positions_A": [[5.39, 5.35, 6.96], [1.94, 7.34, 6.96], [1.15, 1.99, 6.96], [6.88, 2.75, 7.09], [-1.06, 7.34, 7.08], [2.64, 4.58, 7.09], [-0.0, 4.89, 8.34], [4.23, 2.45, 8.34], [-1.04, 1.81, 10.05], [2.08, 0.0, 10.05], [3.19, 5.53, 10.05], [-2.57, 4.46, 10.03], [5.15, 0.0, 10.03], [1.67, 2.88, 10.03], [4.24, 2.45, 11.64], [0.0, 4.89, 11.64], [-3.21, 5.54, 13.38], [2.17, 7.29, 13.17], [1.07, 1.77, 13.17], [-1.67, 2.88, 13.24], [-0.88, 7.31, 13.22], [2.58, 4.4, 13.25], [0.12, 4.95, 14.92], [4.13, 2.34, 14.99], [7.46, 1.7, 15.98], [-2.1, 7.3, 16.75], [3.17, 5.45, 16.83], [-2.49, 4.32, 16.22], [0.87, 7.29, 16.41], [1.65, 2.89, 16.36], [5.02, 1.97, 18.7], [-0.16, 4.29, 18.36], [0.2, 3.58, 33.19], [0.2, 1.14, 31.64], [2.32, 2.36, 29.24], [-1.92, 7.25, 27.7], [0.2, 1.13, 25.38], [2.4, 2.4, 23.74], [-0.03, 3.61, 21.42], [8.08, 1.0, 18.7], [4.43, 3.58, 33.19], [4.44, 1.14, 31.64], [6.55, 2.36, 29.24], [2.32, 7.25, 27.7], [4.44, 1.13, 25.38], [6.55, 2.36, 23.86], [4.41, 3.38, 21.51], [3.35, -0.37, 19.89], [-1.92, 7.25, 33.19], [-1.92, 4.81, 31.64], [0.2, 6.02, 29.24], [0.2, 3.58, 27.7], [-1.92, 4.8, 25.38], [0.19, 6.02, 23.77], [0.85, 0.8, 21.27], [-3.08, 5.0, 18.86], [2.32, 7.25, 33.19], [2.32, 4.81, 31.64], [4.43, 6.02, 29.24], [4.44, 3.58, 27.7], [2.32, 4.8, 25.38], [4.43, 6.01, 23.83], [6.23, 0.18, 21.14], [2.32, 4.79, 20.18]], "largest_force_eV_per_A": 0.052}, "notes_on_the_results": {"warnings": ["Sb has few states at its Fermi level, which its faces, strain or doping can therefore move, and it's calculated without spin–orbit coupling.", "The joined cell has rearranged, moving an atom of Sb in Sb by 1.9 Å, and another search could end elsewhere."]}, "run_times": ["structure search with the learned potential PET-MAD and D3 (64 atoms): 172 s on 16 vCPUs (AMD EPYC).", "r²SCAN+rVV10 relaxation of a slab in our DFT code, 7 runs (32 to 64 atoms): 23 to 87 s each on 16 vCPUs (AMD EPYC, Intel Xeon).", "r²SCAN+rVV10 single point of a slab in our DFT code, 3 runs (64 atoms): 192 to 359 s each on 60 vCPUs (AMD EPYC, Intel Xeon).", "r²SCAN+rVV10 single point of a slab in our DFT code, 4 runs (32 atoms): 67 to 108 s each on 16 vCPUs (AMD EPYC, Intel Xeon)."]}